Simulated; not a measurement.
{"formula": "IrPTe", "space_group": "Pbca", "property": "elastic stiffness", "method": {"name": "r²SCAN, from the stresses under strains of about 1% with the atoms relaxed, at 0 K", "program": "dft", "known_error": "In our tests of r²SCAN on semiconductors and insulators without moments, the bulk modulus was typically 6% from the measured one (167 crystals), and the shear modulus 4%, mostly too high (57)."}, "notes": ["The constants are the independent ones, in Voigt's notation, with x along a and y in the plane of a and b.", "The first three moduli are a polycrystal's, as Hill's means of Reuss's and Voigt's bounds, and they give the sound speeds and the Debye temperature. The hydrostatic bulk modulus is a single crystal's, in the limit of zero pressure. The minimum conductivity is Cahill's estimate of what vibrations alone would carry in the same solid fully disordered, at high temperature, and isn't the crystal's.", "An elastically stable crystal can still have unstable vibrations.", "The values leave out spin–orbit coupling.", "The remaining notes are on the crystal's structure and ground state.", "A real form can lie above another if it is made at high pressure or temperature. DFT can also misrank two forms, as r²SCAN puts rutile above anatase, and hcp Co above bcc."], "caution": "The crystal's structure or ground state is in some doubt; see the notes after the results.", "structure": {"cell": {"a": 6.069, "b": 6.089, "c": 12.305}, "sites": [["Ir", "8c", 0.0209, 0.174, 0.1418], ["P", "8c", 0.123, 0.5455, 0.1898], ["Te", "8c", 0.1197, 0.2112, 0.9271]], "relaxed_in": "r²SCAN", "starting_structure": "a calculated one from the Materials Project"}, "values": {"bulk_modulus_GPa": 158, "shear_modulus_GPa": 101, "young_modulus_GPa": 250, "poisson_ratio": 0.24, "elastically_stable": true, "elastic_constants_GPa": {"C11": 355, "C12": 71.3, "C13": 77.3, "C22": 332, "C23": 70.8, "C33": 299, "C44": 73.6, "C55": 89.4, "C66": 99.2}, "density_g_per_cm3": 10.2, "hydrostatic_bulk_modulus_GPa": 158, "bulk_modulus_bounds_GPa": [158, 158], "shear_modulus_bounds_GPa": [98.7, 104], "universal_anisotropy_index": 0.25, "bulk_over_shear_modulus": 1.56, "young_moduli_along_x_y_z_GPa": [326, 307, 272], "linear_compressibilities_along_x_y_z_per_TPa": [1.88, 2.11, 2.36], "longitudinal_sound_speed_km_per_s": 5.34, "transverse_sound_speed_km_per_s": 3.14, "mean_sound_speed_km_per_s": 3.48, "debye_temperature_K": 389, "minimum_lattice_thermal_conductivity_W_per_m_K": 0.91}, "ground_state": {"method": "r²SCAN", "program": "dft", "energy_above_hull_meV_per_atom": 36, "magnetic_order": "none"}, "notes_on_the_results": {"notes": ["The remaining notes are on the crystal's structure and ground state.", "Another structure of this formula, one built by analogy with a form of IrAsTe, in space group P2_13, lies 28 meV per atom below the crystal.", "Without spin–orbit coupling, a narrow gap in r²SCAN of a compound of Sb, Te, Hg or Tl can be too wide as well as too narrow."]}, "run_times": {"this_property": ["r²SCAN relaxation in a fixed cell for the elastic constants, 7 runs (24 atoms, 48 k-points): from 49 s (3 steps) to 2.5 min (5 steps) on 4 vCPUs, summing to 10 min."]}}